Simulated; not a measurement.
{"formula": "SrSnS2", "space_group": "Pmn2_1", "property": "effective masses", "method": {"name": "r²SCAN+rVV10 without spin–orbit coupling or phonons, as the bare bands' conductivity masses, averaged over each edge's carriers at 300 K", "program": "The DFT code and BoltzTraP2 26.3.1", "known_error": "In our tests against HSE06 with spin–orbit coupling, r²SCAN's mean masses were 8% off for the electrons of 12 semiconductors and 13% off for the holes of nine, which were mostly too light."}, "notes": ["A carrier's mass is the harmonic mean over directions.", "The distance to the next band is the least at one k-point, among the states within 0.1 eV of the edge.", "Spin–orbit coupling on its heavy atoms can change the masses markedly.", "Coordinates of k are in the reciprocal axes of the conventional cell."], "caution": "The crystal's structure or ground state is in some doubt; see the notes after the results.", "values": {"electron_mass_mₑ": 0.28, "electron_masses_by_direction_mₑ": {"along c": 0.14, "along a": 0.31, "along b": 14}, "electron_density_of_states_mass_mₑ": 1.1, "effective_density_of_conduction_states_at_300_K_per_cm3": 2.9e+19, "conduction_bottom_at": "near k = (0, 0, 0.46)", "distance_to_the_next_conduction_band_eV": 0.01, "hole_mass_mₑ": 0.27, "hole_masses_by_direction_mₑ": {"along c": 0.15, "along a": 0.23, "along b": 4.1}, "hole_density_of_states_mass_mₑ": 0.72, "effective_density_of_valence_states_at_300_K_per_cm3": 1.5e+19, "valence_top_at": "near k = (0, 0.5, 0.46)", "distance_to_the_next_valence_band_eV": 0.0}, "structure": {"cell": {"a": 4.156, "b": 11.853, "c": 4.254}, "sites": [["Sr", "2a", 0, 0.13, 0], ["Sn", "2a", 0, 0.6248, -0.0133], ["S", "2a", 0, 0.3798, 0.9012], ["S", "2a", 0, 0.8746, 0.0031]], "relaxed_in": "r²SCAN+rVV10", "starting_structure": "a calculated one from the Open Quantum Materials Database"}, "ground_state": {"method": "r²SCAN+rVV10", "program": "dft", "energy_above_hull_meV_per_atom": 65, "magnetic_order": "none"}, "notes_on_the_results": {"notes": ["The remaining notes are on the crystal's structure and ground state.", "The crystal lies 65 meV per atom above another structure of this formula, one built by analogy with a form of BaSnS₂, in space group P2_1/c.", "At its size, the gap in r²SCAN+rVV10 is typically 20 to 40% too narrow, by our tests, and can be under half the real one."]}, "run_times": {"this_property": ["r²SCAN+rVV10 single point with band energies, 2 runs (8 atoms, 120 k-points): 11 s (bands at 1 k-point) and 21 s (bands at 60 k-points) on 4 vCPUs (AMD EPYC).", "r²SCAN+rVV10 single point with band energies, 5 runs (8 atoms, 120 k-points): from 11 s (bands at 236 k-points) to 18 s (bands at 320 k-points) on 16 vCPUs, summing to 75 s.", "BoltzTraP2, band interpolation and Boltzmann transport (8 atoms, 4 bands, 683 irreducible k-points): 23 s on 4 vCPUs (AMD EPYC).", "Together these used 24 vCPU-minutes."]}}